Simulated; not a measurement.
{"formula": "Ni3Te2", "space_group": "P2_1/m", "property": "Bader charges", "method": {"name": "r²SCAN, with Bader's analysis of the density", "program": "our DFT code", "known_error": "In our tests on over 100 crystals, our DFT code's and VASP's mean charges of an element differed by 0.01 e in the median, and by about 0.3 e at most, in perchlorates, where our DFT code's match a calculation with all the electrons."}, "notes": ["A Bader charge is not an oxidation state: in a salt it's usually smaller, and in an alloy it also counts how the atoms share the space.", "Our own script averages the atoms' charges, and gives any maximum of the density on a bond between two like atoms of a non-metal or metalloid to those atoms.", "Electrons between the atoms, as in an electride, count as an atom's unless the density has a maximum there.", "The values leave out spin–orbit coupling.", "The remaining notes are on the crystal's structure and ground state.", "A real form can lie above another if it is made at high pressure or temperature. DFT can also misrank two forms, as r²SCAN puts rutile above anatase, and hcp Co above bcc."], "structure": {"cell": {"a": 6.075, "b": 3.787, "c": 7.534, "beta": 91.09}, "sites": [["Ni", "2e", 0.0096, 0.25, 0.3723], ["Ni", "2e", 0.2891, 0.25, 0.6338], ["Ni", "2e", 0.9915, 0.25, 0.8743], ["Te", "2e", 0.714, 0.25, 0.6169], ["Te", "2e", 0.7265, 0.25, 0.1221]], "relaxed_in": "r²SCAN", "starting_structure": "a measured one from the Crystallography Open Database"}, "values": {"mean_charges_e": {"Ni": 0.05, "Te": -0.08}, "mean_basin_volumes_Å3": {"Ni": 12.1, "Te": 25.2}}, "ground_state": {"method": "r²SCAN", "program": "our DFT code", "energy_above_hull_meV_per_atom": 13, "magnetic_order": "none"}, "notes_on_the_results": {"notes": ["The remaining notes are on the crystal's structure and ground state.", "The crystal lies 13 meV per atom above another structure of this formula, one built by analogy with a form of Ni₃Se₂, in space group R32."]}, "run_times": {"this_property": ["Our DFT code, r²SCAN single point with Bader charges (10 atoms, 512 k-points): 17 s on 16 vCPUs (AMD EPYC)."]}}